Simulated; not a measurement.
{"formula": "Y2ScRhGa3Ge2", "space_group": "Amm2", "property": "orbital make-up of the electronic states", "method": {"name": "r²SCAN, with Löwdin's projections of the states", "program": "our DFT code", "known_error": "In our tests on 61 crystals, our DFT code and VASP agreed within 0.05 eV on a centre and 1 point on a share nine times in ten, but another choice of orbitals often changes a share by 10 to 60% of itself, and typically moves a centre by 0.1 eV, or by 0.3 for an early metal's d and 0.7 for a metal's p."}, "notes": ["Our DFT code projects the states on free atoms' orbitals, made orthogonal by Löwdin's method, and our own script averages over energy, so counts and shares are approximate.", "A shell's centre is the mean energy of the middle 80% of its filled states, over all its element's atoms, and its marks are the means around their 10% and 90% points. Its count includes its share of the bonds, so a formally empty shell has one too.", "Energies are from the Fermi level, and states are counted down to −12 eV, or −17 for Y 4d, Sc 3d, Ga 4s, Ga 4p, Ge 4s and Ge 4p. A shell may have gaps between its marks, so its centre is a mean and needn't be a level. Weight in a distant band can pull a mark far out, and the centre too.", "Densities of states are of both spins, and are converged to about 5%, except beside narrow peaks and in dips. Those at the Fermi level are averaged over about 0.1 eV, so beside a steep edge they take in its tail.", "The rest of the states lies in shells that aren't named, such as most elements' outer s, or in no orbital, as between the atoms. Most metals' empty p shells aren't projected on, so their neighbours' counts and shares take in part of that weight.", "The d shells of Y and Sc are wide enough to take in part of the neighbours' states, so their weight in the filled states and at the Fermi level can be too high."], "values": {"filled_shells": {"Y 4d": {"electrons_per_atom": 2.2, "centre_eV": -2.96, "lower_mark_eV": -8.0, "upper_mark_eV": -0.6}, "Sc 3d": {"electrons_per_atom": 1.8, "centre_eV": -2.28, "lower_mark_eV": -6.4, "upper_mark_eV": -0.4}, "Rh 4d": {"electrons_per_atom": 8.3, "centre_eV": -3.1, "lower_mark_eV": -4.6, "upper_mark_eV": -1.9}, "Ga 4s": {"electrons_per_atom": 1.1, "centre_eV": -7.27, "lower_mark_eV": -10.4, "upper_mark_eV": -3.0}, "Ga 4p": {"electrons_per_atom": 2.2, "centre_eV": -3.81, "lower_mark_eV": -8.8, "upper_mark_eV": -1.1}, "Ge 4s": {"electrons_per_atom": 1.3, "centre_eV": -9.27, "lower_mark_eV": -10.8, "upper_mark_eV": -5.1}, "Ge 4p": {"electrons_per_atom": 3.0, "centre_eV": -3.25, "lower_mark_eV": -6.7, "upper_mark_eV": -1.5}}, "states_at_the_fermi_level_per_eV_per_atom": 0.25, "mean_states_per_eV_per_atom_in_ranges_from_the_fermi_level": {"−1.5 to 0 eV": 0.33, "−0.3 to 0 eV": 0.22, "0 to 0.3 eV": 0.43, "0 to 1.5 eV": 0.6}, "shares_at_the_fermi_level_percent": {"Y 4d": 35, "Sc 3d": 23, "Ga 4p": 18, "Rh 4d": 9, "Ge 4p": 7, "Ga 4s": 2, "Ge 4s": 1, "the rest": 4}, "states_at_the_fermi_level_per_eV_per_atom_of_its_element": {"Y 4d": 0.39, "Sc 3d": 0.51, "Rh 4d": 0.21, "Ga 4s": 0.013, "Ga 4p": 0.13, "Ge 4s": 0.013, "Ge 4p": 0.073}}, "structure": {"cell": {"a": 4.155, "b": 11.77, "c": 6.906}, "sites": [["Y", "4d", 0, 0.2058, 0], ["Sc", "2a", 0, 0, 0.3861], ["Rh", "2a", 0, 0, 0.7783], ["Ga", "2b", 0.5, 0, 0.0227], ["Ga", "4e", 0.5, 0.1168, 0.6718], ["Ge", "4e", 0.5, 0.1601, 0.2929]], "relaxed_in": "r²SCAN", "starting_structure": "a calculated one from the Open Quantum Materials Database"}, "ground_state": {"method": "r²SCAN", "program": "our DFT code", "energy_above_hull_meV_per_atom": 4, "magnetic_order": "none"}, "notes_on_the_results": {"notes": ["Within 1.5 eV of the Fermi level the density of states, per eV and atom and averaged over about 0.1 eV, is highest (1.09) at +1.25 eV. Within 1.5 eV of the Fermi level it is lowest (0.19) at −0.65 eV."]}, "run_times": {"this_property": ["Our DFT code, r²SCAN single point with density of states (9 atoms, 324 k-points, 1,936-point k-mesh for the density of states): 51 s on 16 vCPUs (AMD EPYC)."]}}